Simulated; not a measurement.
{"series": "Ta on Ti in cubic SrTiO₃", "what_changes": "the dopant's concentration, and with it the shape of its ordered array", "about": "These values are gathered from the members' own records, and the series may have further members that aren't given here. A pair of members is compared in the methods that have both. The methods disagree on it if two put it in opposite orders, each by more than any stated margin, and it's otherwise too close to tell if one is within that margin. Signs are counted likewise. A percentage is null where the mean size is within the margin. Agreement between methods doesn't show that they're right.", "quantities": [{"quantity": "free electrons for each dopant, with holes negative", "methods_and_checks": ["Plane-wave PAW calculations in VASP 6.6.1 (our patched build) of ordered supercells with the undoped lattice, on r²SCAN's structures (with rVV10 in a layered host), with no spin–orbit coupling. Our own script unfolds their bands onto the host's."], "members": [{"member": "3.7% of the Ti sites (6.2×10²⁰ cm⁻³)", "note": "Some starts went lower by distorting the host throughout the cell, and those forms weren't taken.", "r²SCAN": 1.0, "TASK": 1.0, "LAK": 1.0}, {"member": "6.25% of the Ti sites (1.0×10²¹ cm⁻³)", "note": "Some starts went lower by distorting the host throughout the cell, and those forms weren't taken.", "HSE06": 1.0, "r²SCAN": 1.0, "TASK": 1.0, "LAK": 1.0}, {"member": "12.5% of the Ti sites (2.1×10²¹ cm⁻³)", "note": "Some starts went lower by distorting the host throughout the cell, and those forms weren't taken. ", "HSE06": 1.0, "r²SCAN": 1.0, "TASK": 1.0, "LAK": 1.0}], "agreement": {"margin": 0.15, "all methods": {"on_each_member's_sign": {"agree": 3, "disagree": 0}, "on_each_pair's_order": {"agree": 0, "disagree": 0, "too_close_to_tell": 3}}, "TASK against r²SCAN": {"on_each_member's_sign": {"agree": 3, "disagree": 0}, "on_each_pair's_order": {"agree": 0, "disagree": 0, "too_close_to_tell": 3}, "mean_difference": 0.0, "mean_absolute_difference_as_percent_of_the_mean_size": 0.0, "mean_absolute_difference_in_changes_between_members_as_percent_of_their_mean_size": null}, "LAK against r²SCAN": {"on_each_member's_sign": {"agree": 3, "disagree": 0}, "on_each_pair's_order": {"agree": 0, "disagree": 0, "too_close_to_tell": 3}, "mean_difference": 0.0, "mean_absolute_difference_as_percent_of_the_mean_size": 0.0, "mean_absolute_difference_in_changes_between_members_as_percent_of_their_mean_size": null}, "HSE06 against r²SCAN": {"on_each_member's_sign": {"agree": 2, "disagree": 0}, "on_each_pair's_order": {"agree": 0, "disagree": 0, "too_close_to_tell": 1}, "mean_difference": 0.0, "mean_absolute_difference_as_percent_of_the_mean_size": 0.0, "mean_absolute_difference_in_changes_between_members_as_percent_of_their_mean_size": null}}}, {"quantity": "the change in the gap between the host's band edges, at the undoped lattice, in eV", "methods_and_checks": ["Plane-wave PAW calculations in VASP 6.6.1 (our patched build) of ordered supercells with the undoped lattice, on r²SCAN's structures (with rVV10 in a layered host), with no spin–orbit coupling. Our own script unfolds their bands onto the host's. None of these functionals has the carriers' dynamical screening, which narrows a real doped crystal's gap, and only the hybrid has part of their exchange. The gap's narrowing by carriers missed our check: for Si in β-Ga₂O₃ and Zn in GaAs, HSE06 gave only about 12% of that inferred from measurements, and the meta-GGAs about 5%. For 11 isovalent dopants in tetrahedral hosts and In₂O₃, HSE06's change of gap, with the lattice free, always had the measured sign, and a median error of 0.02 eV, or 18% (15 to 34% in the meta-GGAs). It missed our check on the differences between one host's dopants. The array's shape matters. For 147 dopants in two shapes of cell, scaled to one concentration, r²SCAN's change of gap differed by a median of 0.012 eV (28% of it), and for one in ten by over 0.04 eV, or more than its own size. The edges are the host's own, at R and at Γ, and each is the mean of any states that the dopant splits, at one k-point of the cell. Its own states, a split-off one or another valley may lie further into the gap."], "members": [{"member": "3.7% of the Ti sites (6.2×10²⁰ cm⁻³)", "note": "Some starts went lower by distorting the host throughout the cell, and those forms weren't taken.", "r²SCAN": 0.074, "TASK": 0.086, "LAK": 0.078}, {"member": "6.25% of the Ti sites (1.0×10²¹ cm⁻³)", "note": "Some starts went lower by distorting the host throughout the cell, and those forms weren't taken.", "HSE06": 0.09, "r²SCAN": 0.127, "TASK": 0.147, "LAK": 0.13}, {"member": "12.5% of the Ti sites (2.1×10²¹ cm⁻³)", "note": "Some starts went lower by distorting the host throughout the cell, and those forms weren't taken. ", "HSE06": 0.181, "r²SCAN": 0.249, "TASK": 0.292, "LAK": 0.261}], "agreement": {"margin": 0.01, "all methods": {"on_each_member's_sign": {"agree": 3, "disagree": 0}, "on_each_pair's_order": {"agree": 3, "disagree": 0}}, "TASK against r²SCAN": {"on_each_member's_sign": {"agree": 3, "disagree": 0}, "on_each_pair's_order": {"agree": 3, "disagree": 0}, "mean_difference": 0.025, "mean_absolute_difference_as_percent_of_the_mean_size": 16.7, "mean_absolute_difference_in_changes_between_members_as_percent_of_their_mean_size": 17.7}, "LAK against r²SCAN": {"on_each_member's_sign": {"agree": 3, "disagree": 0}, "on_each_pair's_order": {"agree": 3, "disagree": 0}, "mean_difference": 0.00633, "mean_absolute_difference_as_percent_of_the_mean_size": 4.2, "mean_absolute_difference_in_changes_between_members_as_percent_of_their_mean_size": 5.1}, "HSE06 against r²SCAN": {"on_each_member's_sign": {"agree": 2, "disagree": 0}, "on_each_pair's_order": {"agree": 1, "disagree": 0}, "mean_difference": -0.0525, "mean_absolute_difference_as_percent_of_the_mean_size": 27.9, "mean_absolute_difference_in_changes_between_members_as_percent_of_their_mean_size": 25.4}}}, {"quantity": "the change in the gap once the lattice is free, in eV", "methods_and_checks": ["Plane-wave PAW calculations in VASP 6.6.1 (our patched build) of ordered supercells with the undoped lattice, on r²SCAN's structures (with rVV10 in a layered host), with no spin–orbit coupling. Our own script unfolds their bands onto the host's. None of these functionals has the carriers' dynamical screening, which narrows a real doped crystal's gap, and only the hybrid has part of their exchange. The gap's narrowing by carriers missed our check: for Si in β-Ga₂O₃ and Zn in GaAs, HSE06 gave only about 12% of that inferred from measurements, and the meta-GGAs about 5%. For 11 isovalent dopants in tetrahedral hosts and In₂O₃, HSE06's change of gap, with the lattice free, always had the measured sign, and a median error of 0.02 eV, or 18% (15 to 34% in the meta-GGAs). It missed our check on the differences between one host's dopants. The array's shape matters. For 147 dopants in two shapes of cell, scaled to one concentration, r²SCAN's change of gap differed by a median of 0.012 eV (28% of it), and for one in ten by over 0.04 eV, or more than its own size. The edges are the host's own, at R and at Γ, and each is the mean of any states that the dopant splits, at one k-point of the cell. Its own states, a split-off one or another valley may lie further into the gap. To that is added the undoped host's change of gap, in r²SCAN, under the strain that would free the doped cell."], "members": [{"member": "3.7% of the Ti sites (6.2×10²⁰ cm⁻³)", "note": "Some starts went lower by distorting the host throughout the cell, and those forms weren't taken.", "r²SCAN": 0.065, "TASK": 0.077, "LAK": 0.068}, {"member": "6.25% of the Ti sites (1.0×10²¹ cm⁻³)", "note": "Some starts went lower by distorting the host throughout the cell, and those forms weren't taken.", "HSE06": 0.075, "r²SCAN": 0.111, "TASK": 0.132, "LAK": 0.115}, {"member": "12.5% of the Ti sites (2.1×10²¹ cm⁻³)", "note": "Some starts went lower by distorting the host throughout the cell, and those forms weren't taken. ", "HSE06": 0.149, "r²SCAN": 0.217, "TASK": 0.26, "LAK": 0.229}], "agreement": {"margin": 0.01, "all methods": {"on_each_member's_sign": {"agree": 3, "disagree": 0}, "on_each_pair's_order": {"agree": 3, "disagree": 0}}, "TASK against r²SCAN": {"on_each_member's_sign": {"agree": 3, "disagree": 0}, "on_each_pair's_order": {"agree": 3, "disagree": 0}, "mean_difference": 0.0253, "mean_absolute_difference_as_percent_of_the_mean_size": 19.3, "mean_absolute_difference_in_changes_between_members_as_percent_of_their_mean_size": 20.4}, "LAK against r²SCAN": {"on_each_member's_sign": {"agree": 3, "disagree": 0}, "on_each_pair's_order": {"agree": 3, "disagree": 0}, "mean_difference": 0.00633, "mean_absolute_difference_as_percent_of_the_mean_size": 4.8, "mean_absolute_difference_in_changes_between_members_as_percent_of_their_mean_size": 5.9}, "HSE06 against r²SCAN": {"on_each_member's_sign": {"agree": 2, "disagree": 0}, "on_each_pair's_order": {"agree": 1, "disagree": 0}, "mean_difference": -0.052, "mean_absolute_difference_as_percent_of_the_mean_size": 31.7, "mean_absolute_difference_in_changes_between_members_as_percent_of_their_mean_size": 30.2}}}, {"quantity": "the Fermi level's depth into the conduction band, in eV", "methods_and_checks": ["Plane-wave PAW calculations in VASP 6.6.1 (our patched build) of ordered supercells with the undoped lattice, on r²SCAN's structures (with rVV10 in a layered host), with no spin–orbit coupling. Our own script unfolds their bands onto the host's. The rise of the absorption edge, or of the Fermi level over the valence edge, missed our check: for 10 donors in oxides and GaN, HSE06's was always above the measured one, by a median of 0.24 eV, or 82%, and the meta-GGAs' by 0.23 to 0.29 eV. It had the right order in 39 of the 41 pairs of one lab's samples that differ by over 0.05 eV. Between two shapes of cell, for 120 donors and acceptors in r²SCAN, the dopant's effect on the Fermi level differed by a median of 0.006 eV (2% of its depth), and for one in ten by over 0.04 eV (9%). Its effect on the mass differed by under 4% of the mass for nine in ten."], "members": [{"member": "3.7% of the Ti sites (6.2×10²⁰ cm⁻³)", "note": "Some starts went lower by distorting the host throughout the cell, and those forms weren't taken.", "r²SCAN": 0.113, "TASK": 0.105, "LAK": 0.11}, {"member": "6.25% of the Ti sites (1.0×10²¹ cm⁻³)", "note": "Some starts went lower by distorting the host throughout the cell, and those forms weren't taken.", "HSE06": 0.182, "r²SCAN": 0.156, "TASK": 0.142, "LAK": 0.152}, {"member": "12.5% of the Ti sites (2.1×10²¹ cm⁻³)", "note": "Some starts went lower by distorting the host throughout the cell, and those forms weren't taken. ", "HSE06": 0.279, "r²SCAN": 0.241, "TASK": 0.221, "LAK": 0.233}], "agreement": {"margin": 0.03, "all methods": {"on_each_member's_sign": {"agree": 3, "disagree": 0}, "on_each_pair's_order": {"agree": 3, "disagree": 0}}, "TASK against r²SCAN": {"on_each_member's_sign": {"agree": 3, "disagree": 0}, "on_each_pair's_order": {"agree": 3, "disagree": 0}, "mean_difference": -0.014, "mean_absolute_difference_as_percent_of_the_mean_size": 8.2, "mean_absolute_difference_in_changes_between_members_as_percent_of_their_mean_size": 9.4}, "LAK against r²SCAN": {"on_each_member's_sign": {"agree": 3, "disagree": 0}, "on_each_pair's_order": {"agree": 3, "disagree": 0}, "mean_difference": -0.005, "mean_absolute_difference_as_percent_of_the_mean_size": 2.9, "mean_absolute_difference_in_changes_between_members_as_percent_of_their_mean_size": 3.9}, "HSE06 against r²SCAN": {"on_each_member's_sign": {"agree": 2, "disagree": 0}, "on_each_pair's_order": {"agree": 1, "disagree": 0}, "mean_difference": 0.032, "mean_absolute_difference_as_percent_of_the_mean_size": 16.1, "mean_absolute_difference_in_changes_between_members_as_percent_of_their_mean_size": 14.1}}}, {"quantity": "the electrons' optical mass, in free electron masses", "methods_and_checks": ["Plane-wave PAW calculations in VASP 6.6.1 (our patched build) of ordered supercells with the undoped lattice, on r²SCAN's structures (with rVV10 in a layered host), with no spin–orbit coupling. Our own script unfolds their bands onto the host's. The masses missed our check against measured plasma energies: for 10 pairs of host and dopant, HSE06's median error was 32%, and the meta-GGAs' 19 to 34%. In HSE06, Mo in In₂O₃ got no mass, and counts as a miss. P in Ge was within 1%, Sn in In₂O₃ about 10% too light, C in GaAs 45% too heavy, and Nb in SrTiO₃ 65% too light. Two labs' masses for Al in ZnO themselves differ by a factor of 1.8. Between two shapes of cell, for 120 donors and acceptors in r²SCAN, the dopant's effect on the Fermi level differed by a median of 0.006 eV (2% of its depth), and for one in ten by over 0.04 eV (9%). Its effect on the mass differed by under 4% of the mass for nine in ten."], "members": [{"member": "3.7% of the Ti sites (6.2×10²⁰ cm⁻³)", "note": "Some starts went lower by distorting the host throughout the cell, and those forms weren't taken.", "r²SCAN": 0.708, "TASK": 0.735, "LAK": 0.741}, {"member": "6.25% of the Ti sites (1.0×10²¹ cm⁻³)", "note": "Some starts went lower by distorting the host throughout the cell, and those forms weren't taken.", "HSE06": 0.665, "r²SCAN": 0.723, "TASK": 0.747, "LAK": 0.755}, {"member": "12.5% of the Ti sites (2.1×10²¹ cm⁻³)", "note": "Some starts went lower by distorting the host throughout the cell, and those forms weren't taken. ", "HSE06": 0.679, "r²SCAN": 0.751, "TASK": 0.773, "LAK": 0.784}], "agreement": {"margin": 0.06, "all methods": {"on_each_member's_sign": {"agree": 3, "disagree": 0}, "on_each_pair's_order": {"agree": 0, "disagree": 0, "too_close_to_tell": 3}}, "TASK against r²SCAN": {"on_each_member's_sign": {"agree": 3, "disagree": 0}, "on_each_pair's_order": {"agree": 0, "disagree": 0, "too_close_to_tell": 3}, "mean_difference": 0.0243, "mean_absolute_difference_as_percent_of_the_mean_size": 3.3, "mean_absolute_difference_in_changes_between_members_as_percent_of_their_mean_size": null}, "LAK against r²SCAN": {"on_each_member's_sign": {"agree": 3, "disagree": 0}, "on_each_pair's_order": {"agree": 0, "disagree": 0, "too_close_to_tell": 3}, "mean_difference": 0.0327, "mean_absolute_difference_as_percent_of_the_mean_size": 4.5, "mean_absolute_difference_in_changes_between_members_as_percent_of_their_mean_size": null}, "HSE06 against r²SCAN": {"on_each_member's_sign": {"agree": 2, "disagree": 0}, "on_each_pair's_order": {"agree": 0, "disagree": 0, "too_close_to_tell": 1}, "mean_difference": -0.065, "mean_absolute_difference_as_percent_of_the_mean_size": 8.8, "mean_absolute_difference_in_changes_between_members_as_percent_of_their_mean_size": null}}}, {"quantity": "the electrons' optical mass over that of the undoped host's rigid bands with as many, less one, in %", "methods_and_checks": ["Plane-wave PAW calculations in VASP 6.6.1 (our patched build) of ordered supercells with the undoped lattice, on r²SCAN's structures (with rVV10 in a layered host), with no spin–orbit coupling. Our own script unfolds their bands onto the host's. Between two shapes of cell, for 120 donors and acceptors in r²SCAN, the dopant's effect on the Fermi level differed by a median of 0.006 eV (2% of its depth), and for one in ten by over 0.04 eV (9%). Its effect on the mass differed by under 4% of the mass for nine in ten."], "members": [{"member": "3.7% of the Ti sites (6.2×10²⁰ cm⁻³)", "note": "Some starts went lower by distorting the host throughout the cell, and those forms weren't taken.", "r²SCAN": -1.0, "TASK": -1.0, "LAK": -1.0}, {"member": "6.25% of the Ti sites (1.0×10²¹ cm⁻³)", "note": "Some starts went lower by distorting the host throughout the cell, and those forms weren't taken.", "HSE06": -3.0, "r²SCAN": -1.0, "TASK": -1.0, "LAK": -1.0}, {"member": "12.5% of the Ti sites (2.1×10²¹ cm⁻³)", "note": "Some starts went lower by distorting the host throughout the cell, and those forms weren't taken. ", "HSE06": -7.0, "r²SCAN": -4.0, "TASK": -3.0, "LAK": -4.0}], "agreement": {"margin": 8.0, "all methods": {"on_each_member's_sign": {"agree": 0, "disagree": 0, "too_close_to_tell": 3}, "on_each_pair's_order": {"agree": 0, "disagree": 0, "too_close_to_tell": 3}}, "TASK against r²SCAN": {"on_each_member's_sign": {"agree": 0, "disagree": 0, "too_close_to_tell": 3}, "on_each_pair's_order": {"agree": 0, "disagree": 0, "too_close_to_tell": 3}, "mean_difference": 0.333, "mean_absolute_difference_as_percent_of_the_mean_size": null, "mean_absolute_difference_in_changes_between_members_as_percent_of_their_mean_size": null}, "LAK against r²SCAN": {"on_each_member's_sign": {"agree": 0, "disagree": 0, "too_close_to_tell": 3}, "on_each_pair's_order": {"agree": 0, "disagree": 0, "too_close_to_tell": 3}, "mean_difference": 0.0, "mean_absolute_difference_as_percent_of_the_mean_size": null, "mean_absolute_difference_in_changes_between_members_as_percent_of_their_mean_size": null}, "HSE06 against r²SCAN": {"on_each_member's_sign": {"agree": 0, "disagree": 0, "too_close_to_tell": 2}, "on_each_pair's_order": {"agree": 0, "disagree": 0, "too_close_to_tell": 1}, "mean_difference": -2.5, "mean_absolute_difference_as_percent_of_the_mean_size": null, "mean_absolute_difference_in_changes_between_members_as_percent_of_their_mean_size": null}}}, {"quantity": "the lattice's mean linear strain over the dopants' density, in Å³", "methods_and_checks": ["r²SCAN in VASP 6.6.1 (our patched build): the stress of an ordered supercell, relaxed at the undoped lattice, over the host's stiffness. Against measured lattices, for 17 dopants in Si, Ge, diamond, GaAs, GaSb and two oxides, the median error in the strain over the dopants' density was 0.25 Å³, or 9%, with every sign right, which passed our check. In those oxides, Nb's in SrTiO₃ was 1% too large, and Sn's in In₂O₃ 37% too small. It has no layered host."], "members": [{"member": "3.7% of the Ti sites (6.2×10²⁰ cm⁻³)", "note": "Some starts went lower by distorting the host throughout the cell, and those forms weren't taken.", "r²SCAN": 2.25}, {"member": "6.25% of the Ti sites (1.0×10²¹ cm⁻³)", "note": "Some starts went lower by distorting the host throughout the cell, and those forms weren't taken.", "r²SCAN": 2.23}, {"member": "12.5% of the Ti sites (2.1×10²¹ cm⁻³)", "note": "Some starts went lower by distorting the host throughout the cell, and those forms weren't taken. ", "r²SCAN": 2.29}]}]}